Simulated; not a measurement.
{"subject": "2H-MoTe₂ with Nb on 4.17% of the Mo sites (5.4×10²⁰ cm⁻³)", "series": ["Dopants on 4.17% of the Mo sites of 2H-MoTe₂ (5.4×10²⁰ cm⁻³)", "Nb on Mo in 2H-MoTe₂"], "host": {"name": "2H-MoTe₂", "space_group": "P6_3/mmc", "conventional_vectors_ang": {"a": [3.542, 0.0, 0.0], "b": [-1.771, 3.068, 0.0], "c": [0.0, 0.0, 14.181]}, "about": "Its lattice was relaxed beforehand in our DFT code, with r²SCAN+rVV10. It's the bulk layered crystal, and not a monolayer. Where the cell has several layers, only one holds a dopant.", "conduction_edge_at": "0.58 of the way from Γ to K", "valence_edge_at": "Γ"}, "cell": {"about": "One neutral dopant in a periodic cell with the undoped lattice, so the dopants form an ordered array, all of them substitutional, with no pairs, clusters or compensating defects. It doesn't show whether so much can be dissolved, or how much of it would be active in a real sample. In particular, one neutral dopant can't form a negative DX centre by taking another's electron.", "formula": "Mo23Te48Nb", "nearest_dopants_apart_ang": 12.3, "vectors_ang": [[0.0, 12.271, 0.0], [-10.627, 6.135, 0.0], [0.0, 0.0, 14.181]]}, "structure": {"method": "r²SCAN+rVV10 in VASP 6.6.1 (our patched build), on a k-mesh of 3×3×3, through Γ, with our own optimiser. PBEsol first relaxed 6 starts with no symmetry in a cell of 72 atoms: the dopant on its site, with its neighbours moved out or in, with a bond broken in either of two ways, and shaken. r²SCAN+rVV10 then relaxed the lowest few there, each with the symmetry that it nearly had, and the best once more with no symmetry and a bond stretched. A form with less symmetry is taken only if it's lower by about 0.03 eV. In r²SCAN+rVV10, a dopant whose valence differs from the replaced atom's began with a moment, and unless one is given lost it, or was lower without it. A hybrid's own relaxation, which wasn't run, might trap a carrier that this leaves free.", "site": "Mo site, beside 6 Te", "point_group": "-6m2", "keeps_the_site's_symmetry": true, "dopant's_move_ang": 0.0, "bonds_ang": ["Te 2.767", "Te 2.767", "Te 2.767", "Te 2.767", "Te 2.767", "Te 2.767"], "the_replaced_atom's_bonds_ang": ["Te 2.722", "Te 2.722", "Te 2.722", "Te 2.722", "Te 2.722", "Te 2.722"], "atoms_near_the_dopant_ang": ["Nb 0.000 0.000 0.000", "Te 0.000 2.086 1.819", "Te 0.000 2.086 -1.819", "Te -1.806 -1.043 -1.819", "Te 1.806 -1.043 -1.819", "Te -1.806 -1.043 1.819", "Te 1.806 -1.043 1.819", "Mo -1.769 3.093 0.000", "Mo 3.563 -0.014 0.000", "Mo 1.769 3.093 0.000", "Mo -1.794 -3.079 0.000", "Mo -3.563 -0.014 0.000", "Mo 1.794 -3.079 0.000"]}, "lattice_strain": {"method": "r²SCAN+rVV10 in VASP 6.6.1 (our patched build): the doped cell's stress, less the undoped cell's and corrected for the plane waves' cutoff and the forces left on its atoms, over the host's stiffness. This is the strain that would free the cell, to first order, averaged over the dopant's orientations. It includes the free carriers' own effect. The bands below are at the undoped lattice, and the gap's further change is the undoped host's under this strain, in r²SCAN+rVV10.", "known_error": "Against measured lattices, for 17 dopants in Si, Ge, diamond, GaAs, GaSb and two oxides, the median error in the strain over the dopants' density was 0.25 Å³, or 9%, with every sign right, which passed our check. In those oxides, Nb's in SrTiO₃ was 1% too large, and Sn's in In₂O₃ 37% too small. It has no layered host. ", "mean_linear_strain_percent": -0.004, "by_axis_percent": {"across c": 0.28, "along c": -0.573}, "linear_strain_over_the_dopants'_density_ang3": -0.08, "gap's_further_change_eV": -0.037}, "bands": {"method": "Each method is a self-consistent run in VASP 6.6.1 (our patched build) on the structure above, with a Gaussian smearing of 0.08 eV and no spin–orbit coupling. Our own script unfolds its orbitals by projecting them on the host's Bloch states. A doped cell's band edge is where most of the weight of the host's edge state has gone, so the dopant's own states may lie in the gap beyond it. Where the dopant splits degenerate states, an edge or valley is the mean of those that fold onto one k-point of the cell. Changes are from the same cell with no dopant, and an edge's own shift is against the mean potential at the cores of the host's atoms beyond the dopant's neighbours. A share on an atom is that of the weight within all the atoms' spheres. Carriers count as free where over half of their orbital (or 35%, if that gives a whole number of them) lies on the host's few states nearest the edge, or nearly all on its nearest dozen, and the edge itself holds some. Two filled orbitals that share one such state evenly count as one. The plane waves reach 330 eV, with the PAW files Mo_sv, Nb_sv and Te_GW. The undoped host's Fermi surface for that many carriers comes from fine k-meshes of its primitive cell, in the same method, at 0 K, and gives the rigid bands' values. The unfolded band's shift and slope at 2 pairs of k-points then give the values with the dopant, and those with the same carriers in a uniform background in its place. Those points lie away from the array's Bragg planes, on HSE06's surface for the nearest of 0.5, 1, 2 or 3 carriers in the cell. An ordered array also slows an orbital just by mixing in the host's states that it folds nearby, as a random alloy wouldn't. So the slope is divided by that which the same mixture of up to 14 of the nearest would have in the rigid bands. The Fermi level and the edges keep the array's repulsion between those states, except among nearly level ones, whose mean is taken. The optical mass is ne²/ε₀ωp², with ωp unscreened, so a measured plasma edge lies lower by about √ε∞. It has no enhancement by phonons. None of these functionals has the carriers' dynamical screening, which narrows a real doped crystal's gap, and only the hybrid has part of their exchange. The absorption edge is the lowest vertical transition that the carriers don't block, whether or not it's allowed, with no excitons or band tails. The band that holds no carriers is taken to shift as its edge does.", "known_error": "The masses missed our check against measured plasma energies: for 10 pairs of host and dopant, HSE06's median error was 32%, and the meta-GGAs' 19 to 34%. In HSE06, Mo in In₂O₃ got no mass, and counts as a miss. P in Ge was within 1%, Sn in In₂O₃ about 10% too light, C in GaAs 45% too heavy, and Nb in SrTiO₃ 65% too light. Two labs' masses for Al in ZnO themselves differ by a factor of 1.8. The rise of the absorption edge, or of the Fermi level over the valence edge, missed our check: for 10 donors in oxides and GaN, HSE06's was always above the measured one, by a median of 0.24 eV, or 82%, and the meta-GGAs' by 0.23 to 0.29 eV. It had the right order in 39 of the 41 pairs of one lab's samples that differ by over 0.05 eV. The gap's narrowing by carriers missed our check: for Si in β-Ga₂O₃ and Zn in GaAs, HSE06 gave only about 12% of that inferred from measurements, and the meta-GGAs about 5%. In our tests on F in ZnO and Al in Si, a cutoff of 620 eV with finer grids moved the meta-GGAs' change of gap, Fermi level and mass by at most 1%. For Al in 54 atoms of Si, a finer k-mesh moved HSE06's by 3%, 1% and under 1%. The array's shape matters. For 147 dopants in two shapes of cell, scaled to one concentration, r²SCAN's change of gap differed by a median of 0.012 eV (28% of it), and for one in ten by over 0.04 eV, or more than its own size. Between two shapes of cell, for 120 donors and acceptors in r²SCAN, the dopant's effect on the Fermi level differed by a median of 0.006 eV (2% of its depth), and for one in ten by over 0.04 eV (9%). Its effect on the mass differed by under 4% of the mass for nine in ten. ", "HSE06, a screened hybrid": {"k_mesh": "2×2×2, shifted off Γ", "spin": "It was run without spin.", "outcome": "Each dopant gives 1 free hole to the host's valence band, or 5.4×10²⁰ cm⁻³.", "undoped_gap_eV": 1.18, "gap_change_eV": -0.046, "conduction_edge": {"shift_eV": 0.025, "weight_kept_percent": 98, "on_the_dopant_percent": 1.0}, "valence_edge": {"shift_eV": 0.071, "weight_kept_percent": 97, "on_the_dopant_percent": 3.0}, "next_valleys": [{"band": "conduction", "at": "K", "from_the_edge_when_undoped_eV": 0.176, "change_eV": 0.012}, {"band": "valence", "at": "K", "from_the_edge_when_undoped_eV": 0.052, "change_eV": -0.023}], "free_holes": {"with_the_dopant": {"fermi_level_below_the_valence_edge_eV": 0.13, "fermi_level_below_the_conduction_edge_eV": 1.265, "optical_mass_in_electron_masses": 1.12, "unscreened_plasma_energy_eV": 0.816}, "undoped_in_a_uniform_background": {"gap_change_eV": -0.024, "fermi_level_below_the_valence_edge_eV": 0.146, "optical_mass_in_electron_masses": 1.06, "unscreened_plasma_energy_eV": 0.839}, "undoped_with_rigid_bands": {"fermi_level_below_the_valence_edge_eV": 0.141, "optical_mass_in_electron_masses": 1.1, "optical_mass_by_axis": {"across c": 0.908, "along c": 1.88}, "unscreened_plasma_energy_eV": 0.825, "states_at_the_fermi_level_per_eV_cm3": 7.6e+21}}, "band_at_the_fermi_surface": {"slope_over_the_undoped_band's": 0.98, "at_each_pair_of_k_points": [1.0, 0.97], "with_only_the_seven_nearest_put_down_to_the_array": 0.95, "with_the_array's_own_slowing": 0.89, "weight_kept_percent": 84, "on_the_dopant_percent": 4.9, "mostly_in_its_shell": "d", "on_the_replaced_atom_when_undoped_percent": 2.9}}, "r²SCAN, a meta-GGA": {"k_mesh": "5×5×5, through Γ", "spin": "It was run without spin.", "outcome": "Each dopant gives 1 free hole to the host's valence band, or 5.4×10²⁰ cm⁻³.", "undoped_gap_eV": 0.878, "gap_change_eV": -0.022, "conduction_edge": {"shift_eV": 0.025, "weight_kept_percent": 98, "on_the_dopant_percent": 1.0}, "valence_edge": {"shift_eV": 0.047, "weight_kept_percent": 97, "on_the_dopant_percent": 3.1}, "next_valleys": [{"band": "conduction", "at": "K", "from_the_edge_when_undoped_eV": 0.139, "change_eV": 0.015}, {"band": "valence", "at": "K", "from_the_edge_when_undoped_eV": 0.071, "change_eV": -0.027}], "free_holes": {"with_the_dopant": {"fermi_level_below_the_conduction_edge_eV": 0.978, "optical_mass_in_electron_masses": 1.28, "unscreened_plasma_energy_eV": 0.762}, "undoped_in_a_uniform_background": {"gap_change_eV": 0.005, "fermi_level_below_the_valence_edge_eV": 0.138, "optical_mass_in_electron_masses": 1.22, "unscreened_plasma_energy_eV": 0.782}, "undoped_with_rigid_bands": {"fermi_level_below_the_valence_edge_eV": 0.139, "optical_mass_in_electron_masses": 1.21, "optical_mass_by_axis": {"across c": 1.04, "along c": 1.85}, "unscreened_plasma_energy_eV": 0.784, "states_at_the_fermi_level_per_eV_cm3": 8e+21}, "rigid_bands'_change_with_spin_orbit_coupling": {"fermi_level's_depth_eV": -0.018, "optical_mass_percent": -1}}, "band_at_the_fermi_surface": {"slope_over_the_undoped_band's": 0.95, "at_each_pair_of_k_points": [0.96, 0.94], "with_only_the_seven_nearest_put_down_to_the_array": 0.92, "with_the_array's_own_slowing": 0.85, "weight_kept_percent": 83, "on_the_dopant_percent": 5.1, "mostly_in_its_shell": "d", "on_the_replaced_atom_when_undoped_percent": 2.9}}, "TASK, a meta-GGA made for band gaps": {"k_mesh": "5×5×5, through Γ", "spin": "It was run without spin.", "outcome": "Each dopant gives 1 free hole to the host's valence band, or 5.4×10²⁰ cm⁻³.", "undoped_gap_eV": 1.085, "gap_change_eV": -0.029, "conduction_edge": {"shift_eV": 0.024, "weight_kept_percent": 98, "on_the_dopant_percent": 0.8}, "valence_edge": {"shift_eV": 0.052, "weight_kept_percent": 97, "on_the_dopant_percent": 3.3}, "next_valleys": [{"band": "conduction", "at": "K", "from_the_edge_when_undoped_eV": 0.027, "change_eV": 0.018}, {"band": "valence", "at": "K", "from_the_edge_when_undoped_eV": 0.038, "change_eV": -0.023}], "free_holes": {"with_the_dopant": {"fermi_level_below_the_conduction_edge_eV": 1.171, "optical_mass_in_electron_masses": 1.19, "unscreened_plasma_energy_eV": 0.792}, "undoped_in_a_uniform_background": {"gap_change_eV": 0.003, "fermi_level_below_the_valence_edge_eV": 0.131, "absorption_edge's_rise_eV": 0.1, "optical_mass_in_electron_masses": 1.11, "unscreened_plasma_energy_eV": 0.821}, "undoped_with_rigid_bands": {"fermi_level_below_the_valence_edge_eV": 0.131, "absorption_edge's_rise_eV": 0.097, "optical_mass_in_electron_masses": 1.1, "optical_mass_by_axis": {"across c": 0.923, "along c": 1.81}, "unscreened_plasma_energy_eV": 0.822, "states_at_the_fermi_level_per_eV_cm3": 7.9e+21}}, "band_at_the_fermi_surface": {"slope_over_the_undoped_band's": 0.93, "at_each_pair_of_k_points": [0.94, 0.92], "with_only_the_seven_nearest_put_down_to_the_array": 0.9, "with_the_array's_own_slowing": 0.85, "weight_kept_percent": 80, "on_the_dopant_percent": 5.8, "mostly_in_its_shell": "d", "on_the_replaced_atom_when_undoped_percent": 3.0}, "notes": ["It's given no absorption edge with the dopant, since the conduction band wasn't followed at that transition's k-point."]}, "LAK, a meta-GGA made for gaps and bonding": {"k_mesh": "5×5×5, through Γ", "spin": "It was run without spin.", "outcome": "Each dopant gives 1 free hole to the host's valence band, or 5.4×10²⁰ cm⁻³.", "undoped_gap_eV": 0.942, "gap_change_eV": -0.025, "conduction_edge": {"shift_eV": 0.025, "weight_kept_percent": 98, "on_the_dopant_percent": 1.0}, "valence_edge": {"shift_eV": 0.05, "weight_kept_percent": 97, "on_the_dopant_percent": 3.1}, "next_valleys": [{"band": "conduction", "at": "K", "from_the_edge_when_undoped_eV": 0.172, "change_eV": 0.015}, {"band": "valence", "at": "K", "from_the_edge_when_undoped_eV": 0.025, "change_eV": -0.017}], "free_holes": {"with_the_dopant": {"fermi_level_below_the_conduction_edge_eV": 1.023, "optical_mass_in_electron_masses": 1.23, "unscreened_plasma_energy_eV": 0.778}, "undoped_in_a_uniform_background": {"gap_change_eV": -0.001, "fermi_level_below_the_valence_edge_eV": 0.121, "optical_mass_in_electron_masses": 1.16, "unscreened_plasma_energy_eV": 0.802}, "undoped_with_rigid_bands": {"fermi_level_below_the_valence_edge_eV": 0.121, "optical_mass_in_electron_masses": 1.16, "optical_mass_by_axis": {"across c": 0.983, "along c": 1.8}, "unscreened_plasma_energy_eV": 0.802, "states_at_the_fermi_level_per_eV_cm3": 8.1e+21}}, "band_at_the_fermi_surface": {"slope_over_the_undoped_band's": 0.94, "at_each_pair_of_k_points": [0.95, 0.93], "with_only_the_seven_nearest_put_down_to_the_array": 0.91, "with_the_array's_own_slowing": 0.85, "weight_kept_percent": 81, "on_the_dopant_percent": 5.3, "mostly_in_its_shell": "d", "on_the_replaced_atom_when_undoped_percent": 2.9}}}, "run_times": ["PBEsol relaxation of a doped cell in VASP, 7 runs (72 atoms): 645 to 2,196 s each on 16 vCPUs (AMD EPYC, Intel Xeon).", "r²SCAN+rVV10 relaxation of a doped cell in VASP, 2 runs (72 atoms): 1,796 to 5,200 s each on 32 vCPUs (AMD EPYC).", "r²SCAN bands of the doped cell in VASP (72 atoms): 2,005 s on 32 vCPUs (AMD EPYC).", "r²SCAN+rVV10 stress of the doped cell in VASP (72 atoms): 3,924 s on 32 vCPUs (AMD EPYC).", "r²SCAN+rVV10 stress of the undoped cell in VASP (72 atoms): 1,830 s on 32 vCPUs (AMD EPYC).", "r²SCAN bands of the undoped cell in VASP (72 atoms): 2,181 s on 32 vCPUs (Intel Xeon).", "r²SCAN bands of the undoped cell with carriers in a uniform background in VASP (72 atoms): 1,141 s on 32 vCPUs (Intel Xeon).", "TASK bands of the doped cell in VASP (72 atoms): 1,039 s on 32 vCPUs (AMD EPYC).", "TASK bands of the undoped cell in VASP (72 atoms): 1,296 s on 32 vCPUs (AMD EPYC).", "TASK bands of the undoped cell with carriers in a uniform background in VASP (72 atoms): 1,469 s on 32 vCPUs (AMD EPYC).", "LAK bands of the doped cell in VASP (72 atoms): 1,558 s on 32 vCPUs (Intel Xeon).", "LAK bands of the undoped cell in VASP (72 atoms): 1,200 s on 32 vCPUs (Intel Xeon).", "LAK bands of the undoped cell with carriers in a uniform background in VASP (72 atoms): 2,209 s on 32 vCPUs (Intel Xeon).", "HSE06 bands of the doped cell in VASP (72 atoms): 7,861 s on 32 vCPUs (Intel Xeon).", "HSE06 bands of the undoped cell in VASP (72 atoms): 7,781 s on 32 vCPUs (AMD EPYC).", "HSE06 bands of the undoped cell with carriers in a uniform background in VASP (72 atoms): 6,220 s on 32 vCPUs (Intel Xeon)."]}